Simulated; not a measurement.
{"formula": "MgRuO4", "space_group": "Pnc2", "property": "a calculation that gave no result", "of": {"calculation": "the electrons' response", "settings": {"functional": "hse06"}}, "method": {"name": "the electrons' response in HSE06, for the crystal as relaxed in r²SCAN", "program": "dft"}, "notes": ["The remaining notes are on the crystal's structure and ground state.", "Without a U, r²SCAN can turn an insulating oxide or halide with moments into a metal.", "r²SCAN can give a metal moments that are too large, or that the real one lacks, and can choose the wrong order."], "caution": "The crystal's structure or ground state is in some doubt; see the notes after the results.", "structure": {"cell": {"a": 5.055, "b": 4.494, "c": 5.57}, "sites": [["Mg", "2a", 0, 0, 0], ["Ru", "2b", 0.5, 0, 0.3114], ["O", "4c", 0.1896, 0.2097, 0.2848], ["O", "4c", 0.3478, 0.744, 0.5444]], "relaxed_in": "r²SCAN", "starting_structure": "a calculated one from the Alexandria database"}, "ground_state": {"method": "r²SCAN", "program": "dft", "energy_above_hull_meV_per_atom": 76, "magnetic_order": "antiferromagnetic"}, "notes_on_the_results": {"notes": ["The electrons, or their response, did not reach self-consistency.", "The remaining notes are on the crystal's structure and ground state.", "The ground state leaves out spin–orbit coupling, which is strong on Ru, and can change or remove the moments, and with them the order and any gap."]}, "run_times": {"this_calculation": ["HSE06 single point (12 atoms, 72 k-points, spin-polarised): 45 s on 16 vCPUs (AMD EPYC).", "HSE06 DFPT permittivity and Born charges with their ground state, stopped by an error, 2 runs (12 atoms, 72 k-points, spin-polarised): 5.3 to 6.8 min each on 32 vCPUs (AMD EPYC).", "Together these used 6.6 vCPU-hours."]}}